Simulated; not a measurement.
{"reaction": "PtCl2(cod) → PtCl(cod) + Cl", "what": "Loss of Cl from dichloro(1,5-cyclooctadiene)platinum as a radical, in the gas", "ligands": {"cod": "1,5-cyclooctadiene"}, "about": "Each species is calculated as one uncharged molecule in vacuum, in its lowest form found, whatever its form in a real solid, liquid or vapour. Molecules are chosen to fill series, and some have never been made.", "series": ["Loss of Cl from MCl2(cod) as a radical, in the gas"], "method": {"program": "The DFT code, in Gaussian basis sets, with all electrons and scalar relativity (X2C).", "structures": "Shapes, conformers and spins were searched with the learned potential OrbMol-v2. The lowest few of each spin were then relaxed in PBE0-D3(BJ), which also gave the harmonic vibrations. That used x2c-TZVPPall on C and H, and the energies' basis on other atoms.", "energies": "Single points on those structures, each with a search for lower electronic states, in x2c-TZVPPall (quadruple zeta from K on) with added diffuse functions, and with no counterpoise correction. Open shells are unrestricted, and so is a singlet where that lowers it. Each species has the spin that is lowest in ωB97M-V, which is the main method. ωB97M(2) is a double hybrid. Its second-order term can fail badly for a partly filled d shell, above all in the first row.", "CCSD(T)": "On restricted Hartree–Fock orbitals, in x2c-TZVPPall, plus MP2's change on going to x2c-QZVPPall with added diffuse functions. Hf to Hg instead have cc-pwCVTZ-PP and cc-pwCVQZ-PP, with core potentials. The valence is correlated, with any shells just under it, and the rest is frozen. It isn't extrapolated to a complete basis.", "thermal_terms": "An ideal gas at 1 bar, of rigid rotors with PBE0-D3(BJ)'s unscaled harmonic vibrations. The entropy of modes under about 100 cm⁻¹ is damped by Grimme's formula. Only one conformer counts, so entropies and free energies of floppy molecules are rough. All the methods share these terms, and the spin–orbit shift.", "charges_and_bond_orders": "Intrinsic charges and spin populations come from the DFT code's own form of intrinsic atomic orbitals, and bond orders are Wiberg–Mayer indices in similar orbitals.", "spin_orbit_coupling": "Its shift is that of self-consistent two-component PBE0, in a triple-zeta basis with spin–orbit core potentials on heavy atoms. A light degenerate radical has its first-order lowering instead, and a free F, Cl or Br atom has its hydride's shift plus that lowering (an atom's from the DFT code's built-in PBE atom)."}, "check_against_measurements": "This reaction counts as unchecked, as the check had too few cases like it. On 30 measured transition metals' bond enthalpies (nearly all to F, Cl or methyl, and none of them to Zr or Hf), ωB97M-V is off by a mean of 18 kJ/mol (4.8%), and passes the marks that were set beforehand.", "check_of_the_search": "Of 139 random reactions that were searched again, with 2.5 times the effort and other random starts, 0 of 263 species and 2 of 32 saddles came out over 4 kJ/mol lower. The largest fall in a barrier was 41 kJ/mol (13%). The reaction enthalpies moved by a mean of 0.1 kJ/mol (0.04%). That leaves out 1 whose repeat hadn't ended.", "products_less_reactants": {"enthalpy_at_298_K_kJ_per_mol": {"ωB97M-V": 352.5, "PBE0-D3(BJ)": 356.1, "r²SCAN-D4": 361.7, "ωB97M(2)": 362.4, "CCSD(T)": 351.6}, "agreement": "The 5 values agree on its sign. They span 11 kJ/mol, or 3% of ωB97M-V's.", "its_parts_kJ_per_mol": {"ωB97M-V electronic energy": 362.0, "spin–orbit shift": -4.0, "PBE0-D3(BJ) zero-point energy": -8.9, "heating to 298 K": 3.4}, "PBE0-D3(BJ)_entropy_at_298_K_J_per_mol_K": 156, "ωB97M-V_Gibbs_energy_at_1_bar_kJ_per_mol": {"298 K": 306, "500 K": 275, "700 K": 243}, "D3(BJ)_dispersion's_part_of_PBE0's_value_kJ_per_mol": 11.8}, "the_broken_bond_in_PBE0-D3(BJ)": {"ligand": "Cl", "distances_Å": {"Pt–Cl": 2.287}, "bond_order": 0.53, "relaxed_force_constant_N_per_m": 216, "ligand's_intrinsic_charge_e": -0.49, "ligand's_Bader_charge_e": -0.49, "electronic_energy_to_part_the_unrelaxed_fragments_kJ_per_mol": 382, "their_relaxation_afterwards_kJ_per_mol": {"the rest": -16, "the ligand": 0}}, "ceilings_on_the_rate": {"method": "A rough ceiling, as no path was searched: the equilibrium constant, times the rate at which the two products would rejoin if every collision of hard spheres 5 Å across did so, and at most kT/h. A barrier to rejoining, a change of spin or the need to line up makes the real rate lower, perhaps by powers of ten. It's the forward rate alone, in the high-pressure limit, so a small molecule at a reactor's pressure can be far slower, and a surface far faster. The rates aren't checked against measurements, and an error of 10 kJ/mol changes one 8-fold at 300 °C. The methods share their entropies, whose error can be tenfold too, and isn't in the spread.", "200 °C": {"log10_of_the_rate_per_s": {"ωB97M-V": -21.0, "PBE0-D3(BJ)": -21.4, "r²SCAN-D4": -22.0, "ωB97M(2)": -22.1, "CCSD(T)": -20.9}, "spread_across_methods_in_powers_of_ten": 1.2, "in_ωB97M-V": {"set_by": "the products' parting", "ΔH_kJ_per_mol": 353, "log10_of_the_prefactor_of_exp(−ΔH/RT)_per_s": 18.0}}, "300 °C": {"log10_of_the_rate_per_s": {"ωB97M-V": -14.2, "PBE0-D3(BJ)": -14.5, "r²SCAN-D4": -15.0, "ωB97M(2)": -15.1, "CCSD(T)": -14.1}, "spread_across_methods_in_powers_of_ten": 1.0, "in_ωB97M-V": {"set_by": "the products' parting", "ΔH_kJ_per_mol": 353, "log10_of_the_prefactor_of_exp(−ΔH/RT)_per_s": 18.0}}, "400 °C": {"log10_of_the_rate_per_s": {"ωB97M-V": -9.5, "PBE0-D3(BJ)": -9.7, "r²SCAN-D4": -10.2, "ωB97M(2)": -10.2, "CCSD(T)": -9.4}, "spread_across_methods_in_powers_of_ten": 0.8, "in_ωB97M-V": {"set_by": "the products' parting", "ΔH_kJ_per_mol": 353, "log10_of_the_prefactor_of_exp(−ΔH/RT)_per_s": 18.0}}}, "species": [{"species": "PtCl2(cod)", "name": "dichloro(1,5-cyclooctadiene)platinum", "formula": "C8H12Cl2Pt", "spin": "singlet", "spins_tried": ["singlet", "triplet"], "starts_relaxed": {"by the learned potential": 46, "by DFT, until clearly higher": 3}, "in_PBE0-D3(BJ)": {"bonds_to_the_centre": [{"ligand": "Cl", "count": 2, "distances_Å": {"Pt–Cl": 2.287}, "bond_order": 0.53, "relaxed_force_constant_N_per_m": 216, "ligand's_intrinsic_charge_e": -0.49}, {"ligand": "cod", "count": 1, "binds": "by 4 of its 4 possible donor atoms", "distances_Å": {"Pt–C": [2.14, 2.141, 2.153, 2.153]}, "sum_of_those_bonds'_orders": 1.71, "ligand's_intrinsic_charge_e": 0.11}], "angles_degrees": {"Cl–Pt–Cl": [91], "Cl–Pt–cod": [134]}, "centre's_charge_e": {"intrinsic": 0.87, "Bader": 0.64}, "dipole_moment_D": 8.44, "highest_filled_level_eV": -7.23, "orbital_gap_eV": 5.55, "zero_point_energy_kJ_per_mol": 491.6, "entropy_at_298_K_J_per_mol_K": 442, "strongest_harmonic_infrared_bands_[cm⁻¹,km/mol]": [[340, 36], [363, 24], [3039, 41], [3083, 43], [3121, 31]], "atoms_Å": "Pt 0.000 0.000 0.000; Cl 1.671 1.528 0.323; Cl -1.592 1.631 0.187; C 0.575 -2.566 1.404; C -0.838 -2.811 0.871; C -1.457 -1.557 0.296; C -1.416 -1.209 -1.057; C -0.691 -1.956 -2.140; C 0.704 -2.427 -1.723; C 1.381 -1.453 -0.785; C 1.345 -1.550 0.608; H 0.512 -2.195 2.428; H 1.141 -3.503 1.453; H -1.469 -3.171 1.684; H -0.840 -3.596 0.114; H -2.231 -1.082 0.888; H -2.171 -0.509 -1.397; H -1.302 -2.800 -2.480; H -0.601 -1.282 -2.994; H 0.661 -3.411 -1.256; H 1.324 -2.540 -2.614; H 2.183 -0.854 -1.202; H 2.133 -1.034 1.147"}}, {"species": "PtCl(cod)", "name": "chloro(1,5-cyclooctadiene)platinum", "formula": "C8H12ClPt", "spin": "doublet", "⟨S²⟩_in_ωB97M-V": 0.753, "starts_relaxed": {"by the learned potential": 40, "by DFT, until clearly higher": 1}, "in_PBE0-D3(BJ)": {"bonds_to_the_centre": [{"ligand": "Cl", "count": 1, "distances_Å": {"Pt–Cl": 2.275}, "bond_order": 0.56, "relaxed_force_constant_N_per_m": 210, "ligand's_intrinsic_charge_e": -0.56}, {"ligand": "cod", "count": 1, "binds": "by 4 of its 4 possible donor atoms", "distances_Å": {"Pt–C": [2.12, 2.132, 2.237, 2.284]}, "sum_of_those_bonds'_orders": 1.7, "ligand's_intrinsic_charge_e": -0.04}], "angles_degrees": {"Cl–Pt–cod": [143]}, "centre's_charge_e": {"intrinsic": 0.6, "Bader": 0.35}, "centre's_intrinsic_spin_population": 0.66, "dipole_moment_D": 6.26, "highest_filled_level_eV": -5.38, "orbital_gap_eV": 3.0, "zero_point_energy_kJ_per_mol": 482.6, "entropy_at_298_K_J_per_mol_K": 432, "strongest_harmonic_infrared_bands_[cm⁻¹,km/mol]": [[350, 29], [1467, 15], [3032, 52], [3079, 52], [3114, 29]], "atoms_Å": "Pt 0.000 0.000 0.000; Cl -2.202 0.565 -0.094; C 2.058 0.977 2.130; C 2.657 1.147 0.725; C 2.087 0.211 -0.306; C 1.794 -1.146 -0.109; C 2.079 -1.903 1.171; C 0.891 -1.912 2.145; C 0.083 -0.647 2.140; C 0.592 0.637 2.111; H 2.195 1.908 2.682; H 2.601 0.212 2.686; H 2.464 2.165 0.379; H 3.748 1.042 0.770; H 2.224 0.538 -1.334; H 1.711 -1.757 -1.002; H 2.330 -2.935 0.921; H 2.966 -1.488 1.650; H 1.240 -2.127 3.162; H 0.218 -2.728 1.877; H -0.968 -0.755 2.389; H -0.104 1.447 2.298"}}, {"species": "Cl", "name": "chlorine atom", "formula": "Cl", "smiles": "[Cl]", "spin": "doublet", "⟨S²⟩_in_ωB97M-V": 0.752}], "run_times": ["search over shapes, conformers and spins, with the learned potential OrbMol-v2, 2 runs (22 to 23 atoms): 153 to 250 s each on 4 vCPUs (AMD EPYC).", "PBE0-D3(BJ) relaxations and vibrations, in the DFT code, 2 runs (22 to 23 atoms): 430 to 631 s each on 16 vCPUs (AMD EPYC).", "single points in four functionals, with PBE0's charges and bond orders, in the DFT code, 2 runs (22 to 23 atoms): 214 to 244 s each on 16 vCPUs (AMD EPYC).", "PBE0-D3(BJ) relaxations and vibrations, in the DFT code (1 atoms): 5 s on 4 vCPUs (Intel Xeon).", "single points in four functionals, with PBE0's charges and bond orders, in the DFT code (1 atoms): 7 s on 4 vCPUs (Intel Xeon).", "PBE0 single points without and with spin–orbit coupling, in the DFT code, 2 runs (22 to 23 atoms): 53 to 92 s each on 8 vCPUs (AMD EPYC).", "CCSD(T) in a triple-zeta basis, and MP2 in a quadruple-zeta one, in the DFT code, 2 runs (22 to 23 atoms): 40 to 149 s each on one H200.", "PBE0 single points without and with spin–orbit coupling, in the DFT code (2 atoms): 3 s on 4 vCPUs (AMD EPYC).", "CCSD(T) in a triple-zeta basis, and MP2 in a quadruple-zeta one, in the DFT code (1 atoms): 4 s on 4 vCPUs (AMD EPYC).", "PBE0-D3(BJ) single points of the two unrelaxed fragments, in the DFT code (22 atoms): 27 s on 8 vCPUs (AMD EPYC)."]}